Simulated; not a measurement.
{"material": "amorphous SiO₂/largely crystalline HfO₂ with an oxide layer of 50% W and 50% Zr", "family": "dipole layers between amorphous silica and largely crystalline hafnia", "design": {"dopant": "W", "codopant": "Zr", "share": 50}, "added_cations_1e14_per_cm2": {"W": 3.63, "Zr": 3.63}, "method": "Learned potentials made this structure. NEP89 quenched the two films, and PET-MAD relaxed them, and then, with every mass set to 25 u, melted the middle of the stack at 5000 K, held it at 3200 K for 4.5 ps, cooled it to 1400 K in 9 ps and then to 100 K, and relaxed it. r²SCAN at 500 eV (PAW, Γ point, dipole correction) then relaxed it for up to 12 steps, towards 0.12 eV/Å. Atoms tagged 0 stayed where the potentials put them, and those tagged 2 moved as one body. The undoped stacks' and crystalline oxides' values were calculated beforehand in the DFT code, with the same PAW files. A threshold shift is the vacuum step of a blank, which is the same stack with a layer of HfO₂, less this stack's.", "check_against_measurements": "This method missed its check: for six elements, differences between mean shifts were 0.32 V off, where 0.25 was allowed and predicting no change gives 0.44. That supports a large change's direction, and not its size. The other quantities are unchecked. No measured shift was compared for W. No measured shift was compared for Zr.", "limits": "There is no silicon channel, gate metal or fixed charge, and the layer was put at the interface by hand. The potentials have no explicit long-range electrostatics. PET-MAD's energies favour large dipoles more than r²SCAN's do, so it probably exaggerates differences between layers. The slab's free faces can set its gap. The melt's height is fixed by an assumed volume for each oxide, which the added thickness mostly repeats.", "note": "This is one small glass. Its step scatters from glass to glass by 0.6 to 1.2 V, depending on the layer, so only the mean of many is a prediction. A state's shares are as the DFT code divides it among the atoms, and another division would give other shares.", "zero_of_the_shifts": "The blank only adds HfO₂ to HfO₂, which should shift nothing, yet its vacuum step lies 0.26 ± 0.05 V from that of the stack with no layer, for an unknown cause. So the zero of these shifts is unsure by about that much, and those from the blank were mostly more negative than the measured ones. This layer's mean shift is negative from the blank and positive from the stack with no layer, so the calculation doesn't show which way it moves a threshold.", "threshold_shift_of_all_cells_V": {"mean": -0.053, "standard_error": 0.065, "cells": 128, "mean_from_the_stack_with_no_layer": 0.211}, "r2SCAN": {"vacuum_step_hafnia_less_silica_eV": 0.27, "slab_gap_eV": 1.807, "highest_filled_state_shares": {"O": 0.96, "Si": 0.0, "Hf": 0.04, "Zr": 0.0, "W": 0.0}, "lowest_empty_state_shares": {"O": 0.37, "Si": 0.01, "Hf": 0.01, "Zr": 0.02, "W": 0.59}, "threshold_shift_V": -1.892, "largest_force_left_eV_per_angstrom": 0.112, "dopants": {"W": {"effective_coordination_number": 4.43, "oxygen_bond_angstrom": 1.832, "share_of_its_oxygens_on_Si": 0.15, "share_of_its_oxygens_on_Hf": 0.6}, "Zr": {"effective_coordination_number": 4.82, "oxygen_bond_angstrom": 2.057, "share_of_its_oxygens_on_Si": 0.07, "share_of_its_oxygens_on_Hf": 0.6}}, "Si_O_Si_bridges": 45, "oxygens_on_one_Si": 6, "O_O_bonds": 0}, "structure_from_the_learned_potentials": {"cell_angstrom": [10.5, 10.5, 30.0], "elements": "O Si O Si O O O Si Si Si Si O O O O O O O Si O O O O O O O O Si Si O O O Si Si Si Si O O O O O Si O Si Si O O Si O O O Si Si Si O O Si O O O O O O O O O O Si Si O O Si O O O O Hf O Hf O Hf O O O O O O O Hf O O O O Hf O Hf Hf Hf Hf Hf O O O O O O O O Hf Hf O O O O O O O O Hf Hf O O Hf O Hf O O Hf O Hf O Hf O O Hf O Hf O Hf Hf O Hf O O O O O O O O O O O O Zr W Zr O O W O W O O Zr O O O O O W Zr", "tags": "1110001101110111100011001101110100101100111100011110000000010000010000011221121111111212211212212211222212111121112221121222222221121121221211221111111111111111111111111111", "positions_angstrom": [[7.546, 5.876, 12.952], [1.56, 3.087, 10.813], [8.294, 2.328, 12.065], [8.991, 2.382, 6.413], [5.299, 9.043, 7.312], [9.316, 6.219, 5.327], [8.936, 0.016, 14.522], [9.502, 1.514, 11.317], [4.609, 7.704, 7.895], [1.244, 5.313, 12.751], [6.748, 2.512, 11.612], [2.037, 9.988, 10.328], [9.418, 9.768, 7.675], [0.05, 2.566, 10.677], [7.26, 5.481, 10.112], [2.399, 5.819, 13.796], [3.962, 5.427, 9.784], [3.86, 3.095, 8.2], [1.38, 1.75, 6.772], [6.755, 5.609, 5.32], [1.691, 3.842, 12.251], [4.849, 7.813, 9.466], [10.026, 8.776, 5.326], [5.055, 3.831, 6.061], [6.173, 3.964, 12.014], [8.776, 0.833, 9.999], [8.08, 2.36, 7.767], [4.283, 6.814, 10.586], [9.055, 6.487, 13.239], [9.356, 7.368, 11.93], [10.437, 7.407, 7.525], [10.482, 8.316, 9.884], [5.292, 5.45, 5.993], [2.692, 6.386, 6.344], [2.595, 0.778, 9.495], [8.342, 5.941, 8.953], [5.389, 6.462, 11.712], [9.751, 5.757, 9.762], [0.071, 2.704, 6.686], [8.96, 0.892, 5.709], [1.832, 4.094, 9.602], [2.618, 9.185, 11.625], [10.248, 5.395, 13.438], [10.354, 6.926, 10.722], [9.948, 10.167, 6.176], [8.339, 5.241, 7.512], [8.464, 3.611, 5.494], [7.602, 1.466, 9.044], [10.293, 0.593, 12.358], [1.56, 9.035, 12.822], [6.704, 2.432, 9.995], [4.161, 2.634, 6.678], [5.199, 0.071, 7.827], [8.218, 5.172, 5.893], [0.951, 0.298, 6.174], [2.693, 2.35, 6.007], [10.4, 7.28, 5.894], [2.547, 5.174, 7.437], [3.906, 0.121, 8.806], [1.13, 6.26, 11.438], [8.208, 7.57, 8.794], [5.4, 6.366, 7.36], [3.919, 6.022, 5.31], [6.625, 0.3, 8.535], [1.715, 1.569, 8.336], [2.692, 1.913, 10.682], [4.995, 1.237, 6.701], [9.597, 8.398, 8.524], [3.162, 4.442, 8.765], [3.12, 7.67, 7.238], [1.366, 6.71, 5.492], [6.64, 5.448, 11.617], [5.378, 2.696, 21.026], [1.76, 9.678, 24.686], [1.761, 6.181, 24.69], [2.635, 0.984, 20.054], [4.376, 4.376, 20.614], [1.758, 2.678, 24.686], [7.305, 9.582, 18.063], [0.164, 6.171, 20.933], [0.791, 10.453, 17.308], [1.081, 0.874, 15.381], [0.22, 2.656, 20.99], [7.653, 0.575, 19.423], [10.209, 8.039, 18.547], [4.165, 4.431, 22.677], [8.746, 7.405, 14.525], [9.415, 4.436, 22.675], [2.911, 7.929, 24.262], [8.13, 6.144, 20.973], [10.074, 9.657, 20.981], [9.418, 7.928, 22.677], [7.614, 7.857, 16.784], [2.907, 0.929, 24.259], [6.686, 0.931, 22.873], [2.901, 1.923, 15.676], [0.325, 9.679, 23.157], [5.576, 6.18, 23.161], [4.074, 7.966, 17.245], [9.449, 7.775, 20.488], [9.412, 0.935, 22.674], [1.44, 4.431, 22.872], [9.451, 9.683, 24.625], [9.449, 2.683, 24.626], [8.214, 2.854, 20.441], [9.453, 6.18, 24.632], [6.832, 0.425, 16.502], [9.558, 2.278, 16.474], [0.402, 10.108, 13.999], [9.408, 4.584, 20.499], [6.69, 4.432, 22.871], [2.662, 9.47, 18.081], [10.067, 5.747, 16.425], [5.328, 6.118, 21.03], [4.161, 0.93, 22.676], [7.012, 6.18, 24.689], [4.202, 9.681, 24.634], [9.17, 10.169, 17.125], [6.56, 2.481, 19.357], [8.157, 0.931, 24.258], [5.242, 9.458, 17.962], [4.202, 6.178, 24.63], [8.161, 7.93, 24.26], [1.445, 7.93, 22.87], [2.908, 4.428, 24.26], [7.009, 2.682, 24.687], [6.692, 7.929, 22.872], [5.572, 2.682, 23.16], [7.011, 9.679, 24.687], [9.361, 1.012, 20.536], [5.076, 6.806, 18.326], [5.573, 9.679, 23.161], [8.297, 5.238, 18.724], [0.585, 8.898, 15.798], [0.322, 2.681, 23.157], [7.466, 2.387, 14.755], [8.159, 4.431, 24.26], [1.436, 0.93, 22.87], [1.441, 2.598, 19.289], [0.324, 6.181, 23.161], [7.588, 8.188, 19.527], [6.649, 6.287, 19.532], [4.167, 7.936, 22.679], [4.199, 2.68, 24.629], [4.821, 2.047, 14.7], [4.986, 5.185, 14.734], [5.788, 1.427, 12.311], [7.311, 5.104, 15.913], [7.141, 2.941, 17.386], [0.11, 0.929, 18.952], [10.44, 3.873, 18.696], [2.078, 3.621, 14.993], [3.92, 10.026, 12.188], [4.916, 1.43, 18.629], [9.078, 4.241, 17.184], [3.249, 5.046, 15.314], [6.762, 6.894, 15.213], [3.147, 7.692, 11.29], [4.021, 3.662, 16.493], [8.314, 1.13, 15.769], [2.83, 6.278, 16.509], [3.925, 0.047, 19.24], [3.408, 0.117, 14.727], [5.815, 4.373, 19.172], [9.724, 7.664, 16.676], [4.741, 9.801, 20.563], [6.04, 9.771, 14.044], [5.047, 7.763, 15.575], [2.729, 4.004, 19.668], [2.16, 1.628, 17.512], [4.839, 0.377, 13.561], [6.026, 3.474, 15.778]]}, "structure_after_r2SCAN": {"cell_angstrom": [10.5, 10.5, 30.0], "elements": "O Si O Si O O O Si Si Si Si O O O O O O O Si O O O O O O O O Si Si O O O Si Si Si Si O O O O O Si O Si Si O O Si O O O Si Si Si O O Si O O O O O O O O O O Si Si O O Si O O O O Hf O Hf O Hf O O O O O O O Hf O O O O Hf O Hf Hf Hf Hf Hf O O O O O O O O Hf Hf O O O O O O O O Hf Hf O O Hf O Hf O O Hf O Hf O Hf O O Hf O Hf O Hf Hf O Hf O O O O O O O O O O O O Zr W Zr O O W O W O O Zr O O O O O W Zr", "tags": "1110001101110111100011001101110100101100111100011110000000010000010000011221121111111212211212212211222212111121112221121222222221121121221211221111111111111111111111111111", "positions_angstrom": [[7.516, 5.697, 12.817], [1.514, 3.075, 10.793], [8.199, 2.361, 12.021], [8.991, 2.382, 6.413], [5.299, 9.043, 7.312], [9.316, 6.219, 5.327], [8.733, -0.084, 14.418], [9.428, 1.554, 11.3], [4.609, 7.704, 7.895], [1.159, 5.288, 12.731], [6.634, 2.47, 11.582], [1.99, 9.951, 10.264], [9.418, 9.768, 7.675], [-0.013, 2.602, 10.666], [7.208, 5.437, 10.032], [2.277, 5.79, 13.798], [3.954, 5.441, 9.764], [3.86, 3.095, 8.2], [1.38, 1.75, 6.772], [6.755, 5.609, 5.32], [1.643, 3.834, 12.221], [4.846, 7.822, 9.462], [10.026, 8.776, 5.326], [5.055, 3.831, 6.061], [5.996, 3.918, 11.902], [8.748, 0.853, 9.975], [8.08, 2.36, 7.767], [4.259, 6.827, 10.575], [8.933, 6.402, 13.202], [9.293, 7.364, 11.951], [10.437, 7.407, 7.525], [10.453, 8.315, 9.897], [5.292, 5.45, 5.993], [2.692, 6.386, 6.344], [2.578, 0.758, 9.49], [8.342, 5.941, 8.953], [5.377, 6.46, 11.676], [9.726, 5.754, 9.786], [0.071, 2.704, 6.686], [8.96, 0.892, 5.709], [1.831, 4.078, 9.588], [2.513, 9.159, 11.594], [10.156, 5.344, 13.387], [10.305, 6.936, 10.75], [9.948, 10.167, 6.176], [8.339, 5.241, 7.512], [8.464, 3.611, 5.494], [7.577, 1.478, 9.035], [10.194, 0.592, 12.31], [1.412, 8.979, 12.74], [6.631, 2.407, 9.959], [4.161, 2.634, 6.678], [5.199, 0.071, 7.827], [8.218, 5.172, 5.893], [0.951, 0.298, 6.174], [2.693, 2.35, 6.007], [10.4, 7.28, 5.894], [2.547, 5.174, 7.437], [3.906, 0.121, 8.806], [1.088, 6.27, 11.444], [8.208, 7.57, 8.794], [5.4, 6.366, 7.36], [3.919, 6.022, 5.31], [6.625, 0.3, 8.535], [1.715, 1.569, 8.336], [2.627, 1.88, 10.688], [4.995, 1.237, 6.701], [9.597, 8.398, 8.524], [3.162, 4.442, 8.765], [3.12, 7.67, 7.238], [1.366, 6.71, 5.492], [6.564, 5.372, 11.526], [4.985, 2.535, 20.905], [1.306, 9.519, 24.585], [1.307, 6.021, 24.589], [2.31, 0.876, 19.97], [3.996, 4.23, 20.524], [1.305, 2.518, 24.586], [6.974, 9.438, 17.984], [-0.255, 6.016, 20.838], [0.498, 10.424, 17.198], [0.961, 0.779, 15.19], [-0.168, 2.496, 20.898], [7.309, 0.429, 19.316], [9.825, 7.866, 18.491], [3.712, 4.271, 22.576], [8.514, 7.281, 14.479], [8.961, 4.276, 22.575], [2.457, 7.77, 24.161], [7.71, 5.973, 20.87], [9.672, 9.501, 20.884], [8.965, 7.769, 22.576], [7.357, 7.745, 16.704], [2.454, 0.769, 24.158], [6.232, 0.772, 22.772], [2.715, 1.834, 15.651], [-0.129, 9.519, 23.056], [5.122, 6.02, 23.06], [3.817, 7.899, 17.045], [9.034, 7.62, 20.414], [8.958, 0.775, 22.573], [0.986, 4.271, 22.771], [8.998, 9.523, 24.524], [8.996, 2.523, 24.526], [7.836, 2.697, 20.354], [8.999, 6.021, 24.531], [6.551, 0.293, 16.416], [9.325, 2.072, 16.45], [0.19, 9.998, 13.92], [9.005, 4.435, 20.415], [6.236, 4.272, 22.77], [2.34, 9.411, 17.934], [9.818, 5.632, 16.393], [4.896, 5.999, 20.874], [3.708, 0.77, 22.576], [6.558, 6.02, 24.589], [3.748, 9.522, 24.533], [8.881, 10.019, 17.02], [6.197, 2.343, 19.271], [7.703, 0.771, 24.157], [4.934, 9.342, 17.873], [3.748, 6.018, 24.529], [7.708, 7.77, 24.16], [0.991, 7.77, 22.77], [2.454, 4.268, 24.16], [6.555, 2.523, 24.587], [6.238, 7.769, 22.772], [5.118, 2.522, 23.059], [6.557, 9.519, 24.586], [8.995, 0.858, 20.446], [4.93, 6.676, 17.958], [5.119, 9.52, 23.06], [7.946, 5.087, 18.614], [0.325, 8.832, 15.724], [-0.131, 2.521, 23.056], [7.247, 2.262, 14.699], [7.706, 4.271, 24.159], [0.983, 0.77, 22.769], [1.077, 2.472, 19.24], [-0.129, 6.022, 23.06], [7.205, 8.043, 19.436], [6.267, 6.126, 19.418], [3.713, 7.776, 22.578], [3.745, 2.52, 24.528], [4.588, 2.068, 14.544], [4.786, 5.117, 14.734], [5.707, 1.359, 12.271], [7.126, 4.975, 15.792], [6.879, 2.817, 17.316], [-0.204, 0.766, 18.879], [10.093, 3.729, 18.637], [1.886, 3.535, 14.947], [3.754, 10.049, 12.194], [4.563, 1.306, 18.473], [8.804, 4.112, 17.112], [3.047, 4.945, 15.314], [6.503, 6.792, 15.183], [3.11, 7.691, 11.258], [3.818, 3.55, 16.459], [8.062, 0.966, 15.706], [2.563, 6.162, 16.5], [3.578, -0.061, 19.141], [3.426, 0.006, 14.851], [5.434, 4.223, 19.068], [9.473, 7.552, 16.608], [4.403, 9.683, 20.454], [5.957, 9.722, 13.964], [4.779, 7.732, 15.377], [2.354, 3.884, 19.58], [1.804, 1.598, 17.42], [4.732, 0.331, 13.56], [5.824, 3.387, 15.702]]}, "run_times": ["melt and quench of 2 cells with the learned potential PET-MAD, 64 runs (172 atoms): 2,809 to 6,011 s each on 4 vCPUs (AMD EPYC, Intel Xeon).", "r²SCAN relaxation, 128 runs (172 atoms): 131 to 934 s each on 16 vCPUs (AMD EPYC, Intel Xeon).", "HSE06 single point, 4 runs (172 atoms): 763 to 1,164 s each on 16 vCPUs (Intel Xeon)."]}